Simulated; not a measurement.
{"formula": "RhPd3Pt4", "space_group": "Immm", "property": "plasma frequency and Fermi velocity", "method": {"name": "r²SCAN", "program": "The DFT code and BoltzTraP2 26.3.1", "known_error": "In our tests on 28 metals, its plasma frequencies missed the measured ones by 13% in the median and were mostly too high, most of all in the magnets Fe and FeSn, at 1.7 and 2.6 times the measured."}, "notes": ["BoltzTraP2 interpolated the bands from 16196 irreducible k-points. The sums over the Fermi surface are at 300 K, without spin–orbit coupling. The plasma frequency is Drude's, unscreened. All electrons are taken to have one mean free path λ, which isn't calculated. Correlations that make electrons heavier are left out."], "values": {"plasma_frequency_eV": 7.22, "rms_fermi_velocity_1e5_m_per_s": 4.95, "resistivity_times_mean_free_path_1e-16_ohm_m2": 5.18, "lowest_plasma_frequency_eV": 5.9, "highest_plasma_frequency_eV": 8.03, "resistivity_times_mean_free_path_along_best_axis_1e-16_ohm_m2": 4.12, "resistivity_times_mean_free_path_along_worst_axis_1e-16_ohm_m2": 7.61}, "structure": {"cell": {"a": 2.727, "b": 4.7, "c": 18.889}, "sites": [["Rh", "2a", 0, 0, 0], ["Pd", "2c", 0.5, 0.5, 0], ["Pd", "4i", 0, 0, 0.2481], ["Pt", "4j", 0.5, 0, 0.1222], ["Pt", "4j", 0.5, 0, 0.374]], "relaxed_in": "r²SCAN", "starting_structure": "a calculated one from the Alexandria database"}, "ground_state": {"method": "r²SCAN", "program": "dft", "energy_above_hull_meV_per_atom": 64, "magnetic_order": "none"}, "notes_on_the_results": {"notes": ["The plasma frequency is 8.03 eV along a, 7.57 along b and 5.90 along c, with a root mean square of 7.22. On their own k-mesh, these sums have 1.23 states per eV and atom at the Fermi level.", "The resistivity times λ is 4.12 × 10⁻¹⁶ Ω m² along a, 4.88 along b and 7.61 along c, with a harmonic mean of 5.18."]}, "run_times": {"this_property": ["r²SCAN single point with band energies (8 atoms, 392 k-points, bands at 120 k-points): 50 s on 4 vCPUs (Intel Xeon).", "r²SCAN single point with band energies, 36 runs (8 atoms, 392 k-points): from 14 s (bands at 278 k-points) to 40 s (bands at 900 k-points) on 16 vCPUs, summing to 14 min.", "BoltzTraP2, band interpolation and Boltzmann transport, 4 runs (8 atoms): from 13 s (17 bands, 278 irreducible k-points) to 52 s (18 bands, 2,186 irreducible k-points) on 4 vCPUs (AMD EPYC), summing to 99 s.", "BoltzTraP2, band interpolation and Boltzmann transport, 2 runs (8 atoms, 18 bands): 2.9 min (6,992 irreducible k-points) and 14 min (16,196 irreducible k-points) on 32 vCPUs.", "Together these used 13 vCPU-hours."]}}